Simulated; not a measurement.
{"formula": "BiGaO3", "space_group": "Pcca", "property": "large polarons", "method": {"name": "r²SCAN, by Fröhlich's model and Feynman's solution of it, from the band masses, the Born charges and the vibrations at Γ", "program": "dft", "known_error": "In our tests on six simple semiconductors and halides, the electrons' coupling lay within 20% of the value that follows from measurements in five (listed by Devreese, arXiv:cond-mat/0004497) and was half of it in CuCl (whose measured phonon we took from memory), and holes, edges of d or f bands and compounds of Pb, Bi or Po weren't tested."}, "notes": ["Spin–orbit coupling is left out. Where the edge is made of the p, d or f levels of Bi, it can change a mass severalfold, and the other values change with the mass.", "Masses are in electron masses, at the polar phonons' energy from each band edge, and α is the Fröhlich coupling. The model leaves out short-range forces, which can trap a carrier whatever its α.", "Here k is in the reciprocal vectors of the cell that is given.", "The remaining notes are on the crystal's structure and ground state.", "The measured crystal that matches it was made under high pressure, and may be only metastable at normal pressure.", "With spin–orbit coupling a gap in r²SCAN is usually too narrow, so it needn't be nearer the real one than the gap without."], "caution": "Some of these results are doubtful; see the notes after them.", "values": {"electron_frohlich_coupling": null, "electron_polaron_binding_meV": null, "electron_polaron_mass_m_e": null, "hole_frohlich_coupling": null, "hole_polaron_binding_meV": null, "hole_polaron_mass_m_e": null, "mean_longitudinal_polar_phonon_meV": null}, "structure": {"cell": {"a": 5.432, "b": 5.141, "c": 9.967}, "sites": [["Bi", "4d", 0.25, 0, 0.1106], ["Ga", "4e", 0.25, 0.5, 0.3574], ["O", "4c", 0, 0.3625, 0.25], ["O", "8f", 0.0972, 0.2311, 0.9479]], "relaxed_in": "r²SCAN", "starting_structure": "a measured one from the Crystallography Open Database"}, "ground_state": {"method": "r²SCAN", "program": "dft", "energy_above_hull_meV_per_atom": 16, "magnetic_order": "none"}, "notes_on_the_results": {"notes": ["A polar vibration is so soft that the coupling depends on small errors in the forces. The lowest polar one lies at 20 cm⁻¹, and its kinetic energy is 61% Bi, 28% O and 11% Ga.", "ε∞ is 4.77 and ε₀ is too large to be sure of, and 1/ε∞ − 1/ε₀, as a mean over directions, is 0.168. The longitudinal polar modes that screen most lie between 12 and 87 meV. One mean stands for them only roughly. Of all this, only ε∞ counts as a value.", "Electrons, at the zone-boundary point k = (0, 0.5, 0): the conductivity mass is 0.36, and α uses ⟨√m⟩² = 0.36. Summed over the polar modes, α is 2.00, and with a mean phonon of 43 meV the length √(ħ/2mω) is 15.8 Å. The polaron is bound by 87.7 meV, and its mass is 0.53. None of these numbers for the electrons counts as a value, since they rest on that soft vibration.", "Holes, at a point near k = (0.3, 0, 0): the conductivity mass is 1.4, and α uses ⟨√m⟩² = 1.4. Summed over the polar modes, α is 4.00, and with a mean phonon of 42 meV the length √(ħ/2mω) is 8.0 Å. The polaron is bound by 180 meV, and its mass is 3.6. Another valley, 0.07 eV further from the gap, is left out. None of these numbers for the holes counts as a value, since they rest on that soft vibration.", "The remaining notes are on the crystal's structure and ground state.", "Only estimates put some other structures of this formula higher, so one may still be lower. They rest partly on a stored DFT result in the DFT code's r²SCAN+rVV10, shifted by a fit to the scale of the DFT code's r²SCAN, and partly on a structure that a learned potential relaxed, and DFT didn't.", "Without spin–orbit coupling, a wide gap in r²SCAN of an oxide of Bi is typically within about 10% of the measured edge of absorption."]}, "run_times": {"this_property": ["r²SCAN DFPT Γ-point phonons, permittivity and Born charges with their ground state (20 atoms, 72 k-points, 192-point k-mesh for the field's response in a reduced basis): 9.6 min on 16 vCPUs (AMD EPYC).", "r²SCAN single point with band energies, 2 runs (20 atoms, 36 k-points): 14 s (bands at 56 k-points) and 20 s (bands at 98 k-points) on 16 vCPUs (Intel Xeon).", "r²SCAN single point with band energies, 2 runs (20 atoms, 36 k-points, bands at 4 k-points): 15 s each on 4 vCPUs (Intel Xeon).", "Together these used 2.7 vCPU-hours."]}}